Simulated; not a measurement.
{"formula": "Pd2In", "space_group": "Pnma", "property": "orbital make-up of the electronic states", "method": {"name": "r²SCAN, with Löwdin's projections of the states", "program": "our DFT code", "known_error": "In our tests on 61 crystals, our DFT code and VASP agreed within 0.05 eV on a centre and 1 point on a share nine times in ten, but another choice of orbitals often changes a share by 10 to 60% of itself, and typically moves a centre by 0.1 eV, or by 0.3 for an early metal's d and 0.7 for a metal's p."}, "notes": ["Our DFT code projects the states on free atoms' orbitals, made orthogonal by Löwdin's method, and our own script averages over energy, so counts and shares are approximate.", "A shell's centre is the mean energy of the middle 80% of its filled states, over all its element's atoms, and its marks are the means around their 10% and 90% points. Its count includes its share of the bonds, so a formally empty shell has one too.", "Energies are from the Fermi level, and states are counted down to −12 eV, or −17 for In 5s and In 5p. A shell may have gaps between its marks, so its centre is a mean and needn't be a level. Weight in a distant band can pull a mark far out, and the centre too.", "Densities of states are of both spins, and are converged to about 5%, except beside narrow peaks and in dips. Those at the Fermi level are averaged over about 0.1 eV, so beside a steep edge they take in its tail.", "The rest of the states lies in shells that aren't named, such as most elements' outer s, or in no orbital, as between the atoms. Most metals' empty p shells aren't projected on, so their neighbours' counts and shares take in part of that weight.", "These states are calculated without spin–orbit coupling, which would split In 5p."], "values": {"filled_shells": {"Pd 4d": {"electrons_per_atom": 9.4, "centre_eV": -2.81, "lower_mark_eV": -4.5, "upper_mark_eV": -1.3}, "In 5s": {"electrons_per_atom": 1.1, "centre_eV": -6.2, "lower_mark_eV": -8.2, "upper_mark_eV": -1.4}, "In 5p": {"electrons_per_atom": 1.9, "centre_eV": -3.63, "lower_mark_eV": -6.5, "upper_mark_eV": -0.7}}, "states_at_the_fermi_level_per_eV_per_atom": 0.4, "mean_states_per_eV_per_atom_in_ranges_from_the_fermi_level": {"−1.5 to 0 eV": 0.66, "−0.3 to 0 eV": 0.42, "0 to 0.3 eV": 0.36, "0 to 1.5 eV": 0.29}, "shares_at_the_fermi_level_percent": {"Pd 4d": 48, "In 5p": 33, "In 5s": 8, "the rest": 12}, "states_at_the_fermi_level_per_eV_per_atom_of_its_element": {"Pd 4d": 0.29, "In 5s": 0.093, "In 5p": 0.4}}, "structure": {"cell": {"a": 5.664, "b": 4.216, "c": 8.305}, "sites": [["Pd", "4c", 0.0701, 0.25, 0.2299], ["Pd", "4c", 0.1564, 0.25, 0.5723], ["In", "4c", 0.1765, 0.25, 0.8997]], "relaxed_in": "r²SCAN", "starting_structure": "a calculated one from the Materials Project"}, "ground_state": {"method": "r²SCAN", "program": "our DFT code", "energy_above_hull_meV_per_atom": 0, "magnetic_order": "none"}, "notes_on_the_results": {"notes": ["Within 1.5 eV of the Fermi level the density of states, per eV and atom and averaged over about 0.1 eV, is highest (2.08) at the lower end of that range. Within 1.5 eV of the Fermi level it is lowest (0.22) at +0.50 eV."]}, "run_times": {"this_property": ["Our DFT code, r²SCAN single point with density of states (12 atoms, 315 k-points, 1,536-point k-mesh for the density of states): 51 s on 16 vCPUs (AMD EPYC)."]}}